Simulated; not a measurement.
{"formula": "FeOCl", "space_group": "Pmmn", "property": "the elastic constants, and the bulk, shear and Young's moduli", "method": {"name": "small strains, starting from the crystal as relaxed in vdW-DF2", "program": "VASP 6.6.1", "run_in": "vdW-DF2", "as_run": ["VASP strained the relaxed crystal, in vdW-DF2."], "by_quantity": ["bulk modulus: vdW-DF2, Hill's mean"], "in_general": "The cell is strained slightly along each independent direction, its atoms are relaxed, and the elastic constants are read from the stresses, in the ground state's own method and magnetic order. The moduli are Hill's means for a dense polycrystal at 0 K. They say how a perfect crystal gives at first, and nothing of when it yields or breaks. Our DFT code, VASP or ABINIT gives the forces and stresses, and our own scripts fit the constants to them. Outside our DFT code they also relax the atoms, and they correct VASP's stress for its cutoff."}, "notes": ["VASP strained the relaxed crystal, in vdW-DF2."], "caution": "Some of these results are doubtful; see the notes after them.", "structure": {"origin_choice": 2, "cell": {"a": 3.485, "b": 3.697, "c": 8.064}, "sites": [["Fe", "2a", 0.25, 0.25, 0.1237], ["O", "2b", 0.25, 0.75, 0.053], ["Cl", "2b", 0.25, 0.75, 0.6694]], "relaxed_in": "vdW-DF2", "starting_structure": "a measured one from the Crystallography Open Database"}, "values": {"bulk_modulus_in_GPa": 39, "shear_modulus_in_GPa": 21, "Young's_modulus_in_GPa": 54}, "notes_on_the_results": {"notes": ["Elastic constants in GPa (atoms relaxed under strains of about 1%, x along a and y in the plane of a and b, averaged over magnetic domains): C₁₁ = 109, C₁₂ = 55.3, C₁₃ = 14.9, C₂₂ = 126, C₂₃ = 14.1, C₃₃ = 32.3, C₄₄ = 10.5, C₅₅ = 11.6, C₆₆ = 43.0.", "A polycrystal, by Hill's mean: bulk modulus 38.6 GPa, shear modulus 21.1 GPa, Young's modulus 53.6 GPa, Poisson's ratio 0.27. The crystal is so anisotropic that the mean is only a rough guide, since Reuss's and Voigt's bounds put the bulk modulus between 28.7 and 48.4 GPa and the shear modulus between 17.0 and 25.2 GPa."]}, "run_times": {"this_calculation": ["The learned potential PET-OMat, finite-difference Hessian to precondition DFT's relaxation, 9 runs (12 atoms): 9 to 13 s each on 4 vCPUs (Intel Xeon), summing to 97 s.", "VASP, vdW-DF2 relaxation in a fixed cell for the elastic constants, 9 runs (12 atoms, 924 k-points, spin-polarised): from 64 min (2 steps) to 4.8 h (7 steps) on 16 vCPUs, summing to 23 h.", "VASP, vdW-DF2 single point for the elastic constants (12 atoms, 924 k-points, spin-polarised): 35 min on 16 vCPUs (Intel Xeon).", "Together these used 375 vCPU-hours."]}}